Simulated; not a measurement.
{"formula": "NdZnSn", "space_group": "P6_3/mmc", "property": "surface energy and work function", "of": {"face": "(0 0 0 1)", "terminations": ["Nd, with Zn at 1.56 Å beneath it as cut", "Zn, with Sn at 0.68 Å beneath it as cut"]}, "method": {"name": "r²SCAN on a slab", "program": "our DFT code", "known_error": "In our r²SCAN tests, work functions were 0.2 eV too low on average and up to 0.7 (37 faces of 16 crystals), and five elements' mean surface energies within 21% of measurement; compounds' are untested."}, "notes": ["The surface stress is rough: in our test on one face of a metal, it went from 0.8 to 1.9 N/m with the mesh and the thickness.", "The cut breaks 16.9 Nd–Sn (3.44 Å), 16.9 Nd–Zn (3.04 Å) and 5.6 Zn–Zn (3.11 Å) bonds per nm², for the two new faces together.", "The slab's two sides differ, so its energy and stress are their means, and any pair of numbers is in the order of the terminations.", "The slab is bare and stoichiometric. A learned potential (PET-OMat) chose its cut and starting positions, from which r²SCAN relaxed it, with its middle held. A reconstruction may have been missed, and no other thickness was tried.", "The values leave out spin–orbit coupling.", "The remaining notes are on the crystal's structure and ground state.", "Nd is calculated as trivalent, with its 4f electrons held in the core, so their moment and levels are left out. Its PAW file is pslibrary's, regenerated with an added f projector that was set by agreement with VASP.", "The ground state's values with spin–orbit coupling are our DFT code's without it, plus the changes that VASP finds in r²SCAN, since our DFT code can't add it with our PAW files that hold 4f electrons in the core."], "values": {"mean_surface_energy_J_per_m2": 1.32, "work_function_eV": [3.03, 4.7], "mean_tensile_surface_stress_averaged_over_directions_N_per_m": -0.1, "outer_atoms_move_out_from_slab_middle_A": [{"Nd": -0.11}, {"Zn": -0.66}]}, "structure": {"cell": {"a": 4.525, "c": 16.768}, "sites": [["Nd", "2a", 0, 0, 0], ["Nd", "2b", 0, 0, 0.25], ["Zn", "4f", "1/3", "2/3", 0.1571], ["Sn", "4f", "1/3", "2/3", 0.6164]], "relaxed_in": "r²SCAN", "starting_structure": "a calculated one from the Materials Project", "slab": {"atoms": 12, "thickness_A": 16.8, "surface_cell": {"a": 4.53, "b": 4.53, "gamma": 120.0}}}, "ground_state": {"method": "r²SCAN", "program": "our DFT code", "energy_above_hull_meV_per_atom": 0, "magnetic_order_without_4f_moments": "none"}, "notes_on_the_results": {"notes": ["Another cut of this face gives 1.25 J/m²."]}, "run_times": {"this_property": ["The learned potential PET-OMat, first guess at the structure, which DFT may not use (12 atoms): 14 s on 4 vCPUs (AMD EPYC).", "The learned potential PET-OMat, screening and relaxations of candidate slabs, 3 runs (at most 112 atoms): from 26 s (1 face) to 6.8 min (14 faces) on 16 vCPUs, summing to 8.1 min.", "Our DFT code, r²SCAN relaxation in a fixed cell, 6 runs (cell with vacuum): from 14 s (12 atoms, 64 k-points, 5 steps) to 2.7 min (48 atoms, 16 k-points, 6 steps) on 16 vCPUs, summing to 7.6 min.", "Our DFT code, r²SCAN single point, 8 runs: from 21 s (24 atoms, 336 k-points) to 1.8 min (36 atoms, 48 k-points, cell with vacuum) on 16 vCPUs, summing to 7.2 min.", "Our DFT code, r²SCAN single point, 2 runs (12 atoms): 35 s (576 k-points) and 53 s (144 k-points, cell with vacuum) on 4 vCPUs (Intel Xeon).", "Together these used 6.2 vCPU-hours.", "These runs were for 6 cuts of its faces together."]}}